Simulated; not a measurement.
{"formula": "YCoSn2", "space_group": "Cmcm", "property": "magnetic moments under pressure", "method": {"name": "r²SCAN, from cells of slightly less and more volume with the shape and atoms relaxed, at 0 K", "program": "dft", "known_error": "In our tests of r²SCAN on three strongly magnetic metals, the net moment's fall with pressure was within 12% of the measured one in two of them, but three times too small in YFe₂, and in 29 crystals whose d ln m/d ln V was 1 or more, another meta-GGA found no magnetic order in half, and typically differed by a factor of two in the rest."}, "notes": ["The values leave out spin–orbit coupling.", "The remaining notes are on the crystal's structure and ground state.", "r²SCAN puts the magnetic metals Cr, Fe and Co too low in energy beside many of their compounds, so one that has been made can seem unstable, most of all where that element is among its competing phases.", "r²SCAN can give a metal moments that are too large, or that the real one lacks, and can choose the wrong order."], "caution": "The crystal's structure or ground state is in some doubt; see the notes after the results.", "structure": {"cell": {"a": 4.221, "b": 10.814, "c": 7.262}, "sites": [["Y", "4c", 0, 0.0683, 0.25], ["Co", "4c", 0, 0.7932, 0.25], ["Sn", "8f", 0, 0.356, 0.047]], "relaxed_in": "r²SCAN", "starting_structure": "a calculated one from the Alexandria database"}, "values": {"log_moment_slope_with_log_volume": 4.2, "hydrostatic_bulk_modulus_GPa": 84.7}, "ground_state": {"method": "r²SCAN", "program": "dft", "energy_above_hull_meV_per_atom": 77, "magnetic_order": "antiferromagnetic"}, "notes_on_the_results": {"notes": ["With 2% less and more volume (steps of 0.02 in ln V), and the shape and atoms relaxed, in the same magnetic order, the pressure changes by +1.77 and −1.61 GPa, which is a bulk modulus of 84.7 GPa. Each 1% of volume changes a by 0.20%, b by 0.45% and c by 0.35%.", "The integral of the spin density's size, which is 0.31 μB per atom, changes by −8.64% when squeezed and by +8.16% when stretched, so d ln m/d ln V is 4.20.", "The remaining notes are on the crystal's structure and ground state.", "Learned potentials relaxed some other structures of this formula and put them higher, and DFT didn't calculate them, so one may still be lower."]}, "run_times": {"this_property": ["r²SCAN relaxation in a fixed cell, 9 runs (16 atoms, 288 k-points, spin-polarised): from 72 s (3 steps) to 2.3 min (4 steps) on 16 vCPUs (AMD EPYC), summing to 16 min."]}}